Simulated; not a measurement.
{"material": "amorphous SiO₂/largely crystalline HfO₂ with an oxide layer of 50% C and 50% Dy", "family": "dipole layers between amorphous silica and largely crystalline hafnia", "design": {"dopant": "Dy", "codopant": "C", "share": 50}, "added_cations_1e14_per_cm2": {"C": 3.63, "Dy": 3.63}, "method": "Learned potentials made this structure. NEP89 quenched the two films, and PET-MAD relaxed them, and then, with every mass set to 25 u, melted the middle of the stack at 5000 K, held it at 3200 K for 4.5 ps, cooled it to 1400 K in 9 ps and then to 100 K, and relaxed it. r²SCAN in our DFT code at 500 eV (PAW, Γ point, dipole correction) then relaxed it for up to 12 steps, towards 0.12 eV/Å. Atoms tagged 0 stayed where the potentials put them, and those tagged 2 moved as one body. The undoped stacks' and crystalline oxides' values were calculated beforehand in our DFT code, with the same PAW files. A threshold shift is the vacuum step of a blank, which is the same stack with a layer of HfO₂, less this stack's. The learned potential is poor for open 4f shells, so it melted Y in place of Dy, and only the DFT relaxation tells the two apart. There Dy is trivalent, with its 4f electrons held in the core, so their levels are left out of the gap. In trials with C alone, no chain of bonds joined the silica to the hafnia in 12 of 16 cells. The shift of such a cell is that of two separate faces with the oxide between them, and not of a bonded gate stack. About half of the carbon was free CO₂.", "check_against_measurements": "This method missed its check: for six elements, differences between mean shifts were 0.32 V off, where 0.25 was allowed and predicting no change gives 0.44. That supports a large change's direction, and not its size. The other quantities are unchecked. No measured shift was compared for C. Measured with Dy alone, in other stacks: about −0.25 V from a 1 nm cap, of which an unknown share reached the interface (Van Elshocht et al., Journal of Vacuum Science and Technology B 27, 209, 2009).", "limits": "There is no silicon channel, gate metal or fixed charge, and the layer was put at the interface by hand. The potentials have no explicit long-range electrostatics. PET-MAD's energies favour large dipoles more than r²SCAN's do, so it probably exaggerates differences between layers. The slab's free faces can set its gap. The melt's height is fixed by an assumed volume for each oxide, which the added thickness mostly repeats.", "note": "This is one small glass. Its step scatters from glass to glass by 0.6 to 1.2 V, depending on the layer, so only the mean of many is a prediction. A state's shares are as our DFT code divides it among the atoms, and another division would give other shares.", "caution": "Some of these results are doubtful; see the notes after them.", "zero_of_the_shifts": "The blank only adds HfO₂ to HfO₂, which should shift nothing, yet its vacuum step lies 0.26 ± 0.05 V from that of the stack with no layer, for an unknown cause. So the zero of these shifts is unsure by about that much, and those from the blank were mostly more negative than the measured ones.", "threshold_shift_of_all_cells_V": {"mean": -0.302, "standard_error": 0.087, "cells": 124, "mean_from_the_stack_with_no_layer": -0.033}, "r2SCAN": {"vacuum_step_hafnia_less_silica_eV": -0.801, "slab_gap_eV": 4.442, "highest_filled_state_shares": {"O": 0.96, "Si": 0.0, "Hf": 0.04, "Dy": 0.0, "C": 0.0}, "lowest_empty_state_shares": {"O": 0.39, "Si": 0.0, "Hf": 0.59, "Dy": 0.01, "C": 0.01}, "threshold_shift_V": -0.164, "largest_force_left_eV_per_angstrom": 0.11, "dopants": {"C": {"effective_coordination_number": 2.91, "oxygen_bond_angstrom": 1.28, "share_of_its_oxygens_on_Si": 0.08, "share_of_its_oxygens_on_Hf": 0.58}, "Dy": {"effective_coordination_number": 5.26, "oxygen_bond_angstrom": 2.28, "share_of_its_oxygens_on_Si": 0.41, "share_of_its_oxygens_on_Hf": 0.55}}, "Si_O_Si_bridges": 44, "oxygens_on_one_Si": 9, "O_O_bonds": 0}, "HSE06_on_that_structure": {"vacuum_step_hafnia_less_silica_eV": -0.874, "slab_gap_eV": 5.527}, "structure_from_the_learned_potentials": {"cell_angstrom": [10.5, 10.5, 30.0], "elements": "O Si Si Si O O O Si O O O O O O O Si O O Si Si O O Si O O Si O O Si O Si O Si O Si O O O Si O O O O O Si Si O O O Si O O O O Si O O Si O O O O O Si O Si O Si Si Si O O O O Hf O O O Hf Hf O Hf O Hf Hf O O Hf O O O O Hf O O O O Hf Hf O O O Hf O O Hf O O O O Hf O Hf Hf O O Hf Hf Hf O O O O O O O O O Hf O O Hf Hf Hf Hf O O O O Hf O O O O Dy O O Dy O C O C O O O O Dy O O C O Dy O O O C", "tags": "0001010110010101001110110111000101111000000100001001010101111010110001011212121111122222121211121222222211212221121212112122121111212212112221111111111111111111111111", "positions_angstrom": [[7.743, 0.365, 5.691], [9.655, 6.299, 8.31], [7.18, 1.645, 6.566], [9.111, 6.583, 11.443], [1.966, 5.513, 5.893], [2.402, 3.272, 9.814], [10.245, 7.582, 7.525], [2.379, 9.504, 10.424], [2.59, 0.597, 10.738], [6.762, 8.245, 5.497], [7.498, 1.3, 8.144], [0.42, 1.917, 11.11], [8.402, 5.485, 7.659], [6.952, 9.95, 12.894], [0.429, 5.288, 8.231], [10.226, 1.282, 12.425], [3.124, 0.401, 6.918], [3.268, 7.054, 7.655], [0.152, 8.752, 12.317], [1.36, 6.162, 12.93], [7.669, 5.965, 11.973], [9.973, 4.476, 5.94], [6.347, 6.093, 12.948], [5.166, 6.966, 12.266], [5.882, 6.712, 7.484], [2.822, 6.903, 15.792], [9.154, 8.124, 12.056], [7.272, 10.296, 10.279], [1.796, 0.036, 7.787], [5.55, 1.588, 6.367], [4.544, 6.226, 8.242], [0.968, 8.891, 10.938], [3.195, 3.532, 8.334], [9.161, 6.634, 9.819], [10.453, 3.634, 14.256], [0.346, 3.481, 15.829], [2.586, 6.31, 14.297], [1.057, 1.199, 8.682], [6.973, 10.341, 8.693], [4.412, 6.795, 5.357], [4.245, 4.676, 7.86], [9.366, 8.758, 5.505], [4.045, 2.17, 8.443], [10.462, 5.88, 11.965], [7.913, 9.271, 6.086], [8.308, 4.665, 6.262], [7.144, 5.593, 5.458], [2.264, 9.379, 8.833], [1.19, 4.574, 13.612], [2.872, 6.86, 6.078], [5.365, 10.351, 8.335], [4.499, 6.377, 9.849], [7.734, 9.245, 7.734], [3.554, 8.573, 11.024], [6.051, 6.814, 5.872], [0.234, 2.124, 13.689], [7.751, 3.126, 6.236], [7.18, 0.545, 11.742], [0.016, 10.252, 12.861], [9.226, 10.177, 17.728], [0.916, 7.741, 13.321], [1.903, 3.441, 7.322], [8.919, 3.952, 13.954], [0.908, 4.65, 6.799], [2.619, 6.163, 11.808], [3.906, 7.002, 11.24], [0.64, 10.018, 6.816], [0.274, 8.526, 6.325], [4.538, 0.976, 7.485], [1.671, 1.815, 10.084], [1.712, 7.989, 5.687], [8.603, 1.381, 12.201], [0.814, 5.772, 18.626], [2.244, 5.871, 22.821], [4.824, 2.496, 17.262], [10.217, 2.376, 22.615], [4.144, 5.975, 16.121], [2.244, 9.372, 22.824], [5.193, 2.36, 20.575], [6.973, 5.958, 20.374], [3.066, 0.792, 17.19], [6.184, 6.284, 16.513], [1.209, 0.812, 20.934], [3.71, 9.37, 24.222], [6.374, 0.627, 23.12], [7.49, 2.378, 22.822], [4.962, 5.876, 22.638], [6.374, 7.625, 23.12], [8.693, 4.625, 19.635], [5.005, 0.624, 24.594], [7.18, 9.497, 19.319], [7.82, 4.127, 24.639], [10.471, 2.199, 20.434], [1.586, 9.215, 19.492], [5.952, 4.069, 16.72], [7.487, 9.377, 22.825], [1.089, 2.025, 18.678], [3.71, 2.37, 24.222], [8.967, 2.375, 24.203], [10.259, 7.626, 24.569], [7.819, 0.628, 24.637], [10.215, 5.874, 22.615], [3.709, 5.87, 24.22], [4.962, 9.376, 22.639], [8.738, 7.096, 20.435], [2.678, 0.579, 19.317], [2.562, 7.62, 24.638], [6.012, 8.369, 16.359], [2.562, 4.12, 24.638], [5.005, 7.622, 24.595], [1.13, 0.62, 23.103], [9.062, 9.8, 15.556], [10.264, 5.744, 20.388], [1.13, 4.12, 23.1], [3.93, 0.586, 20.794], [2.562, 0.62, 24.643], [4.477, 9.725, 16.716], [8.967, 5.874, 24.202], [1.42, 2.107, 16.735], [10.491, 7.705, 17.892], [10.26, 4.122, 24.571], [5.913, 0.746, 17.174], [10.258, 0.625, 24.57], [5.005, 4.124, 24.596], [4.258, 9.607, 18.726], [4.963, 2.377, 22.639], [6.356, 0.75, 20.924], [5.28, 2.269, 14.895], [5.361, 9.448, 20.423], [3.841, 2.466, 19.072], [2.245, 2.369, 22.824], [7.769, 4.067, 17.817], [1.129, 7.621, 23.1], [8.966, 9.375, 24.202], [7.557, 0.899, 18.531], [7.489, 5.876, 22.823], [3.373, 1.912, 13.841], [6.095, 7.63, 21.007], [7.82, 7.625, 24.637], [6.374, 4.126, 23.121], [10.215, 9.375, 22.615], [6.159, 4.171, 21.015], [8.986, 0.968, 20.036], [0.707, 4.066, 20.943], [7.07, 2.951, 13.484], [0.976, 7.562, 20.814], [6.338, 5.981, 18.55], [7.346, 8.878, 14.584], [5.684, 4.652, 13.352], [0.724, 6.718, 17.745], [6.197, 1.793, 11.92], [9.716, 10.287, 16.523], [8.555, 2.327, 17.446], [3.111, 3.233, 16.337], [3.108, 8.438, 16.072], [4.468, 0.178, 14.773], [9.407, 9.113, 19.855], [6.42, 2.628, 18.886], [6.757, 6.786, 14.367], [4.342, 1.407, 14.449], [1.451, 6.504, 16.655], [3.592, 4.23, 14.453], [8.044, 5.582, 16.601], [3.168, 8.023, 20.58], [0.32, 0.393, 16.332], [2.008, 8.269, 20.273]]}, "structure_after_r2SCAN": {"cell_angstrom": [10.5, 10.5, 30.0], "elements": "O Si Si Si O O O Si O O O O O O O Si O O Si Si O O Si O O Si O O Si O Si O Si O Si O O O Si O O O O O Si Si O O O Si O O O O Si O O Si O O O O O Si O Si O Si Si Si O O O O Hf O O O Hf Hf O Hf O Hf Hf O O Hf O O O O Hf O O O O Hf Hf O O O Hf O O Hf O O O O Hf O Hf Hf O O Hf Hf Hf O O O O O O O O O Hf O O Hf Hf Hf Hf O O O O Hf O O O O Dy O O Dy O C O C O O O O Dy O O C O Dy O O O C", "tags": "0001010110010101001110110111000101111000000100001001010101111010110001011212121111122222121211121222222211212221121212112122121111212212112221111111111111111111111111", "positions_angstrom": [[7.743, 0.365, 5.691], [9.655, 6.299, 8.31], [7.18, 1.645, 6.566], [9.204, 6.629, 11.402], [1.966, 5.513, 5.893], [2.414, 3.298, 9.807], [10.245, 7.582, 7.525], [2.425, 9.548, 10.412], [2.598, 0.64, 10.725], [6.762, 8.245, 5.497], [7.498, 1.3, 8.144], [0.414, 1.977, 11.055], [8.402, 5.485, 7.659], [7.084, 9.998, 12.905], [0.429, 5.288, 8.231], [10.273, 1.356, 12.396], [3.124, 0.401, 6.918], [3.268, 7.054, 7.655], [0.237, 8.804, 12.316], [1.499, 6.263, 12.844], [7.764, 5.97, 11.814], [9.973, 4.476, 5.94], [6.45, 6.148, 12.78], [5.271, 7.073, 12.185], [5.882, 6.712, 7.484], [3.161, 7.093, 15.552], [9.217, 8.148, 12.124], [7.294, 10.326, 10.28], [1.796, 0.036, 7.787], [5.55, 1.588, 6.367], [4.544, 6.226, 8.242], [1.032, 8.894, 10.934], [3.195, 3.532, 8.334], [9.216, 6.735, 9.792], [10.63, 3.747, 14.15], [0.632, 3.643, 15.687], [2.816, 6.454, 14.094], [1.057, 1.199, 8.682], [6.973, 10.341, 8.693], [4.412, 6.795, 5.357], [4.245, 4.676, 7.86], [9.366, 8.758, 5.505], [4.045, 2.17, 8.443], [10.585, 5.982, 11.885], [7.913, 9.271, 6.086], [8.308, 4.665, 6.262], [7.144, 5.593, 5.458], [2.264, 9.379, 8.833], [1.36, 4.683, 13.484], [2.872, 6.86, 6.078], [5.365, 10.351, 8.335], [4.585, 6.428, 9.825], [7.734, 9.245, 7.734], [3.653, 8.676, 10.978], [6.051, 6.814, 5.872], [0.358, 2.211, 13.615], [7.751, 3.126, 6.236], [7.228, 0.595, 11.745], [0.06, 10.315, 12.804], [9.657, 10.423, 17.511], [0.987, 7.803, 13.33], [1.903, 3.441, 7.322], [9.094, 4.066, 13.865], [0.908, 4.65, 6.799], [2.689, 6.281, 11.665], [4.001, 7.107, 11.18], [0.64, 10.018, 6.816], [0.274, 8.526, 6.325], [4.538, 0.976, 7.485], [1.676, 1.846, 10.064], [1.712, 7.989, 5.687], [8.652, 1.457, 12.198], [1.272, 6.042, 18.343], [2.712, 6.147, 22.489], [5.217, 2.714, 16.965], [10.686, 2.652, 22.282], [4.447, 6.119, 15.867], [2.713, 9.648, 22.492], [5.617, 2.642, 20.246], [7.397, 6.204, 20.061], [3.516, 1.011, 16.893], [6.507, 6.446, 16.247], [1.683, 1.092, 20.621], [4.179, 9.646, 23.889], [6.843, 0.903, 22.787], [7.959, 2.655, 22.49], [5.431, 6.153, 22.305], [6.843, 7.901, 22.787], [9.118, 4.882, 19.318], [5.474, 0.9, 24.262], [7.614, 9.723, 19.027], [8.289, 4.403, 24.306], [10.926, 2.458, 20.108], [1.977, 9.479, 19.154], [6.412, 4.22, 16.279], [7.956, 9.653, 22.492], [1.514, 2.231, 18.365], [4.179, 2.646, 23.889], [9.436, 2.652, 23.87], [10.728, 7.902, 24.236], [8.288, 0.904, 24.305], [10.684, 6.151, 22.282], [4.178, 6.147, 23.887], [5.431, 9.652, 22.306], [9.147, 7.343, 20.147], [3.134, 0.816, 19.019], [3.031, 7.896, 24.305], [6.452, 8.537, 16.061], [3.031, 4.397, 24.305], [5.474, 7.898, 24.262], [1.599, 0.897, 22.77], [9.422, 9.965, 15.369], [10.678, 6.001, 20.083], [1.599, 4.396, 22.767], [4.399, 0.826, 20.486], [3.03, 0.896, 24.31], [4.94, 9.909, 16.41], [9.436, 6.15, 23.869], [1.822, 2.263, 16.44], [10.79, 7.929, 17.683], [10.729, 4.398, 24.238], [6.329, 0.968, 16.887], [10.726, 0.901, 24.238], [5.474, 4.4, 24.263], [4.692, 9.82, 18.416], [5.432, 2.653, 22.306], [6.827, 1.054, 20.521], [5.374, 2.419, 14.686], [5.813, 9.699, 20.096], [4.241, 2.699, 18.784], [2.714, 2.645, 22.491], [8.185, 4.305, 17.508], [1.598, 7.898, 22.767], [9.435, 9.651, 23.87], [7.966, 1.153, 18.319], [7.958, 6.152, 22.49], [3.387, 2.072, 13.784], [6.523, 7.885, 20.674], [8.289, 7.901, 24.304], [6.843, 4.402, 22.788], [10.684, 9.651, 22.282], [6.632, 4.411, 20.703], [9.446, 1.208, 19.774], [1.154, 4.334, 20.614], [7.2, 3.063, 13.428], [1.366, 7.839, 20.488], [6.681, 6.071, 18.269], [7.922, 8.8, 14.326], [5.784, 4.709, 13.13], [1.074, 6.985, 17.483], [6.251, 1.84, 11.922], [10.124, 10.461, 16.299], [8.97, 2.547, 17.206], [3.434, 3.5, 16.181], [3.553, 8.603, 15.818], [4.627, 0.325, 14.483], [9.86, 9.348, 19.561], [6.8, 2.917, 18.542], [6.974, 6.805, 14.158], [4.429, 1.549, 14.262], [1.728, 6.839, 16.353], [3.772, 4.389, 14.252], [8.421, 5.887, 16.347], [3.556, 8.287, 20.259], [0.751, 0.504, 16.068], [2.401, 8.535, 19.938]]}, "notes_on_the_results": {"known_limit": "Where our DFT code holds a lanthanide's 4f shell in the core, it uses pslibrary's PAW files with an added f projector. That projector was set by agreement with VASP, so a repeat in VASP isn't wholly independent. "}, "run_times": ["melt and quench of 2 cells with the learned potential PET-MAD, 64 runs (166 atoms): 3,417 to 6,874 s each on 4 vCPUs (AMD EPYC, Intel Xeon).", "r²SCAN relaxation in our DFT code, 124 runs (166 atoms): 164 to 922 s each on 16 vCPUs (AMD EPYC, Intel Xeon).", "HSE06 single point in our DFT code, 4 runs (166 atoms): 474 to 797 s each on 16 vCPUs (AMD EPYC, Intel Xeon)."]}